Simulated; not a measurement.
{"formula": "KNa3Ag2P2", "space_group": "Pm", "property": "band gap", "method": {"name": "HSE06, without phonons or spin–orbit coupling, but for the values that name the coupling", "program": "dft", "known_error": "In our tests on 80 compounds of Cu or Ag, HSE06 missed the measured gap by 0.35 eV on average, and was usually too narrow."}, "notes": ["Coordinates of k are in the reciprocal axes of the conventional cell."], "values": {"band_gap_eV": 1.32, "gap_type": "indirect", "valence_top_at": "zone-boundary point k = (0.5, 0, −0.5)", "conduction_bottom_at": "Γ", "least_direct_gap_eV": 1.61, "least_direct_gap_at": "zone-boundary point k = (0.5, 0, −0.5)", "band_gap_with_spin_orbit_eV": 1.31}, "structure": {"cell": {"a": 5.675, "b": 5.643, "c": 5.95, "beta": 101.72}, "sites": [["K", "1a", 0, 0, 0], ["Na", "1a", 0.3529, 0, 0.6557], ["Na", "1b", 0.08, 0.5, 0.3771], ["Na", "1b", 0.7189, 0.5, 0.707], ["Ag", "2c", 0.5408, 0.252, 0.1873], ["P", "1a", 0.7958, 0, 0.469], ["P", "1b", 0.2779, 0.5, 0.9051]], "relaxed_in": "r²SCAN", "starting_structure": "a calculated one from the Open Quantum Materials Database"}, "ground_state": {"method": "r²SCAN", "program": "dft", "energy_above_hull_meV_per_atom": 26, "band_gap_eV": 1.04, "magnetic_order": "none"}, "notes_on_the_results": {"notes": ["The gap with spin–orbit coupling is HSE06's, less the 0.01 eV that the coupling takes from the gap in r²SCAN on this structure."]}, "run_times": {"this_property": ["HSE06 single point with band energies (8 atoms, 90 k-points, bands at 7 k-points): 28 s on 16 vCPUs (Intel Xeon).", "r²SCAN+SOC single point with band energies (8 atoms, 48 k-points, with a search for the band edges over many further k-points): 45 s on 16 vCPUs (Intel Xeon).", "Together these used 19 vCPU-minutes.", "Of these, the runs added for a study of the band edges with spin–orbit coupling (methods run: r²SCAN+SOC) used 12 vCPU-minutes.", "A calculation may also rest on runs that weren't added for it."]}}